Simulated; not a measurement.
{"formula": "SrRuGa", "space_group": "P4/nmm", "property": "relaxed structure and formation energy", "method": {"name": "r²SCAN", "program": "dft", "known_error": "On alloys and other crystals with few anions or none in our tests, it missed measured formation enthalpies by 0.05 eV per atom and volumes by 1.5% on average. Its competing phases and elements may have used any of our builds. Put on one zero, their energies agreed within 0.13 meV per atom in nine of ten, but about one magnetic run in fifty ended in another state."}, "notes": ["A learned potential took the relaxation's first steps, and DFT finished it. No distortion of lower symmetry was looked for, except any that an order of spins or orbitals brings, so the crystal may be unstable against one.", "The hull is built from a list of measured and predicted phases of these elements, in the same method. Most of those were relaxed by a learned potential and then loosely by DFT, which in a few left the potential's cell as it was.", "In our tests the cohesive energies of 22 transition metals missed by 0.4 eV per atom on average, and a compound carries its elements' errors in proportion.", "The states at the Fermi level are averaged over about 0.1 eV.", "The formation energy is relative to fcc Sr (ferromagnetic in r²SCAN, unlike the real metal; the moments lower that metal by about 8 meV per Sr atom), hcp Ru and α-Ga.", "Our list of phases has no other structure of this formula, so none was compared."], "values": {"formation_energy_eV_per_atom": -0.321, "energy_above_hull_meV_per_atom": 14, "cohesive_energy_eV_per_atom": 3.96, "band_gap_eV": 0.0, "states_at_fermi_level_per_eV_per_atom": 0.54, "unenhanced_sommerfeld_coefficient_mJ_per_K2_per_mol_of_atoms": 1.27, "density_g_per_cm3": 6.02, "volume_Å3_per_atom": 23.77, "magnetic_order": "none", "dimensions_of_bonding": 3, "is_polar": false, "nearest_neighbours_Å": {"Ru–Ga": 2.5, "Sr–Ga": 3.11}, "neighbours": {"Sr": "6 Ga (1 at 3.11, 4 at 3.44 and 1 at 3.67 Å) and 4 Ru at 3.13 Å", "Ru": "4 Ga at 2.50 Å and 4 Sr at 3.13 Å", "Ga": "4 Ru at 2.50 Å and 6 Sr (1 at 3.11, 4 at 3.44 and 1 at 3.67 Å)"}, "shortest_distances_of_other_pairs_Å": {"Ru–Ru": 3.24, "Ga–Ga": 3.8}, "lowest_mixture_of_other_formulas": [{"formula": "Sr8Ga7", "space_group": "P2_13", "share_of_atoms": 0.556, "formation_energy_eV_per_atom": -0.481, "structure_is_from": "the Materials Project"}, {"formula": "Ru", "share_of_atoms": 0.333}, {"formula": "SrGa2", "space_group": "P6/mmm", "share_of_atoms": 0.111, "formation_energy_eV_per_atom": -0.602, "structure_is_from": "the Materials Project"}], "energy_above_that_mixture_meV_per_atom": 14}, "structure": {"origin_choice": 2, "cell": {"a": 4.587, "c": 6.78}, "sites": [["Sr", "2c", 0.25, 0.25, 0.3138], ["Ru", "2a", 0.75, 0.25, 0], ["Ga", "2c", 0.25, 0.25, 0.8545]], "relaxed_in": "r²SCAN", "before_relaxation": {"source": "a calculated one from the Open Quantum Materials Database", "space_group": "P4/nmm", "origin_choice": 2, "cell": {"a": 4.618, "c": 6.813}, "sites": [["Sr", "2c", 0.25, 0.25, 0.3142], ["Ru", "2a", 0.75, 0.25, 0], ["Ga", "2c", 0.25, 0.25, 0.8527]]}}, "notes_on_the_results": {"notes": ["The relaxed crystal is itself among the listed phases, one from OQMD.", "No lower state came from starting with parallel or opposed spins."]}, "run_times": {"relaxation_and_ground_state": ["The learned potential PET-MAD, first guess at the structure, which DFT may not use (6 atoms): 14 s on 4 vCPUs (AMD EPYC).", "r²SCAN single point, 12 runs: from 6 s (6 atoms, 216 k-points, light settings) to 18 s (12 atoms, 128 k-points, spin-polarised, light settings) on 4 vCPUs (AMD EPYC), summing to 2.4 min.", "r²SCAN relaxation (6 atoms, 256 k-points, 5 steps): 15 s on 4 vCPUs (AMD EPYC).", "r²SCAN single point with band energies (6 atoms, 294 k-points, bands at 157 k-points): 15 s on 4 vCPUs (AMD EPYC).", "Together these used 12 vCPU-minutes."]}}